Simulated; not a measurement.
{"formula": "Sr2Cu3O5", "space_group": "Immm", "property": "effective masses", "method": {"name": "r²SCAN without spin–orbit coupling or phonons, as the bare bands' conductivity masses, averaged over each edge's carriers at 300 K", "program": "The DFT code and BoltzTraP2 26.3.1", "known_error": "We have no test on magnets or on bands as narrow as its electrons', whose masses depend strongly on the functional, and whose real carriers often hop as small polarons."}, "notes": ["A carrier's mass is the harmonic mean over directions.", "The distance to the next band is the least at one k-point, among the states within 0.1 eV of the edge.", "The moments are held in their order, which a real crystal may have lost at 300 K. Another order, even of nearly the same energy, can halve or double a heavy mass.", "Values are capped at 50 mₑ. A heavier mass is only rough, and the interpolation's noise can make it far too light.", "The remaining notes are on the crystal's structure and ground state.", "A real form can lie above another if it is made at high pressure or temperature. DFT can also misrank two forms, as r²SCAN puts rutile above anatase, and hcp Co above bcc.", "r²SCAN can choose the wrong magnetic order, or give one to a crystal that really has none."], "caution": "Some of these results are doubtful; see the notes after them.", "structure": {"cell": {"a": 3.409, "b": 3.902, "c": 18.587}, "sites": [["Sr", "4i", 0, 0, 0.3941], ["Cu", "2a", 0, 0, 0], ["Cu", "4i", 0, 0, 0.2112], ["O", "2d", 0.5, 0, 0.5], ["O", "4i", 0, 0, 0.1039], ["O", "4j", 0.5, 0, 0.2823]], "relaxed_in": "r²SCAN", "starting_structure": "a calculated one from the Materials Project"}, "values": {"electron_mass_mₑ": 3.4, "electron_masses_by_direction_mₑ": {"along b": 1.5, "along a": 5.3, "along c": "over 50"}, "electron_density_of_states_mass_mₑ": 4.9, "effective_density_of_conduction_states_at_300_K_per_cm3": 2.7e+20, "distance_to_the_next_conduction_band_of_its_spin_eV": 0.11, "hole_mass_mₑ": 1.6, "hole_masses_by_direction_mₑ": {"along b": 0.95, "along c": 1.3, "along a": 25}, "hole_density_of_states_mass_mₑ": 3.2, "effective_density_of_valence_states_at_300_K_per_cm3": 1.5e+20, "distance_to_the_next_valence_band_of_its_spin_eV": 0.04}, "ground_state": {"method": "r²SCAN", "program": "dft", "energy_above_hull_meV_per_atom": 46, "magnetic_order": "antiferromagnetic"}, "notes_on_the_results": {"notes": ["Electrons: 1.47 mₑ along b, 5.31 along a and 73 along c, with a harmonic mean of 3.40. Their density-of-states mass, with all bands and valleys, is 4.88 mₑ. At the edge's own wavevector, the next band of its spin lies 0.30 eV higher. Among the states within 0.1 eV of the edge, that vertical distance falls to about 0.11 eV.", "The gap of these bands, 0.49 eV, is well under HSE06's, 2.43, but HSE06 can overstate the gaps of such compounds, so either may be the nearer.", "The magnetic cell is twice as large as the crystal's primitive cell. That folds the bands, so the next band can be the same one, brought from another wavevector.", "The remaining notes are on the crystal's structure and ground state.", "Another structure of this formula, one from the Materials Project in space group Cmmm, lies 38 meV per atom below the crystal.", "Without a U, the gap in r²SCAN of a compound with moments on an open d shell can be several times too narrow."]}, "run_times": {"this_property": ["r²SCAN single point with band energies, 6 runs (20 atoms, 162 k-points, spin-polarised): from 22 s (bands at 1 k-point) to 2.0 min (bands at 293 k-points) on 16 vCPUs, summing to 6.3 min.", "BoltzTraP2, band interpolation and Boltzmann transport (20 atoms, 12 bands, 595 irreducible k-points): 8 s on 4 vCPUs (Intel Xeon).", "Together these used 1.7 vCPU-hours."]}}